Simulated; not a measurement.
{"formula": "Ba2NdRuO6", "space_group": "C2/m", "property": "lattice thermal conductivity", "of": {"temperature_K": 300}, "method": {"name": "the phonons' Boltzmann equation with three-phonon, four-phonon and isotope scattering but none by spins, and wave-like tunnelling between branches, on forces from r²SCAN", "program": "Our DFT code, phono3py 4.13 and FourPhonon 1.3, with our own scripts for the force constants", "known_error": "In our test of r²SCAN near 300 K on 44 crystals that are bonded in three dimensions, it lay typically 13% above single crystals' measured values and 50% above polycrystals', and one in ten was off by a factor of 2. None of those was a metal or a magnet, or held hydrogen."}, "notes": ["The crystal is taken as perfectly ordered, and any mixing of its elements on one kind of site, as in a solid solution, would usually lower the conductivity, and greatly if their masses differ widely.", "The conductivity is a mean over directions, for the perfect lattice as it is at 0 K, whether or not that survives to this temperature.", "The force constants were fitted to the forces in 70 randomly displaced supercells, with Born charges found by perturbation theory in our DFT code with PBEsol+U, on the crystal as relaxed in that, with a U of 3.5 eV on Ru.", "The strongest bonds set the cubic forces' share, which says little of a loosely held atom.", "The carriers' medians are weighted by the heat that each mode carries, and that of the free path needn't be the product of the other two. These medians follow whichever modes still carry the heat, so more scattering can raise them.", "Branches are counted from the lowest at each wavevector.", "The phonons' mesh has 990 wavevectors, and a listed mode's share of the heat is that of all its equivalent wavevectors together. The modes nearest Γ also stand for the longer waves that the mesh misses, so their shares, and those of the lowest frequencies, depend on the mesh. The four-phonon rates are sampled at random, so the lifetime and share of a mode that is scattered mostly that way can be far off.", "Tunnelling between branches is in the conductivity, and is left out of the shares of the heat and of the medians.", "The 4f levels of Nd, which scatter phonons and hold heat in a real crystal, are left out.", "An element's sites are numbered in the order in which the structure lists them.", "The heat capacity and the diffusivity too are the vibrations' alone.", "Wavevectors q are in the reciprocal axes of the conventional cell.", "Our tests of these vibrations against measurement had no crystal with a partly filled 4f shell in the core.", "The remaining notes are on the crystal's structure and ground state.", "Nd is calculated as trivalent, with its 4f electrons held in the core, so their moment and levels are left out. Its PAW file is pslibrary's, regenerated with an added f projector that was set by agreement with VASP.", "r²SCAN can choose the wrong magnetic order, or give one to a crystal that really has none."], "caution": "The crystal's structure or ground state is in some doubt; see the notes after the results.", "values": {"conductivity_W_per_m_K": 2.1, "conductivity_by_axis_W_per_m_K": {"a": 2.1, "b": 2.0, "c": 2.2}, "isotopically_pure_conductivity_W_per_m_K": 2.1, "conductivity_in_100_nm_grains_W_per_m_K": 1.9, "conductivity_by_axis_within_one_100_nm_grain_W_per_m_K": {"a": 1.9, "b": 1.9, "c": 2.0}, "frequency_below_which_heat_is_carried_in_100_nm_grains_cm-1": {"50%": 116, "90%": 336}, "percent_of_heat_by_the_lowest_three_branches_in_100_nm_grains": 37, "lattice_thermal_diffusivity_mm2_per_s": 0.93, "isochoric_heat_capacity_MJ_per_m3_K": 2.25, "heat_carriers": {"median_free_path_nm": 2.7, "median_speed_km_per_s": 2.1, "median_lifetime_ps": 1.6, "percent_of_heat_capacity_that_carries_half_the_heat": 7.6}, "frequency_below_which_heat_is_carried_cm-1": {"50%": 109, "90%": 329}, "percent_of_heat_by_frequency_cm-1": {"0 to 50": 28, "50 to 100": 20, "100 to 150": 25, "150 to 200": 11, "200 to 250": 3, "250 to 300": 2, "300 to 350": 4, "350 to 400": 4, "over 400": 4}, "percent_of_heat_by_branch": {"1": 14, "2": 18, "3": 10, "4": 3, "5": 2, "6": 2, "7 to 30": 52}, "modes_that_carry_the_most_heat": [{"branch": 3, "at": "q = (1/5, 0, −1/9)", "equivalent_wavevectors": 2, "frequency_cm-1": 39, "speed_km_per_s": 5.3, "lifetime_ps": 9.1, "percent_of_heat": 1.6}, {"branch": 3, "at": "q = (0, 0, 1/9)", "equivalent_wavevectors": 2, "frequency_cm-1": 41, "speed_km_per_s": 5.2, "lifetime_ps": 9.0, "percent_of_heat": 1.6}, {"branch": 2, "at": "q = (0, 0, 1/9)", "equivalent_wavevectors": 2, "frequency_cm-1": 25, "speed_km_per_s": 3.4, "lifetime_ps": 19, "percent_of_heat": 1.4}, {"branch": 3, "at": "q = (0, 1/11, 0)", "equivalent_wavevectors": 2, "frequency_cm-1": 29, "speed_km_per_s": 5.6, "lifetime_ps": 11, "percent_of_heat": 1.4}, {"branch": 2, "at": "q = (0, 1/11, 1/9)", "equivalent_wavevectors": 4, "frequency_cm-1": 28, "speed_km_per_s": 3.4, "lifetime_ps": 10, "percent_of_heat": 1.2}, {"branch": 2, "at": "q = (1/5, 0, −1/9)", "equivalent_wavevectors": 2, "frequency_cm-1": 23, "speed_km_per_s": 3.4, "lifetime_ps": 14, "percent_of_heat": 1.1}, {"branch": 2, "at": "q = (1/5, 0, 0)", "equivalent_wavevectors": 2, "frequency_cm-1": 21, "speed_km_per_s": 2.6, "lifetime_ps": 23, "percent_of_heat": 1.0}, {"branch": 1, "at": "q = (1/5, 1/11, −1/9)", "equivalent_wavevectors": 4, "frequency_cm-1": 22, "speed_km_per_s": 2.6, "lifetime_ps": 14, "percent_of_heat": 0.9}], "heat_capacity_weighted_anharmonic_linewidth_percent_of_frequency": 3.4, "cubic_forces_at_classical_thermal_displacements_percent_of_harmonic": 15, "four_phonon_percent_of_heat_carrying_phonons_scattering": 19, "tunnelling_percent_of_conductivity": 18}, "structure": {"cell": {"a": 10.4, "b": 5.999, "c": 6.043, "beta": 125.31}, "sites": [["Ba", "4i", 0.2487, 0, 0.7468], ["Nd", "2a", 0, 0, 0], ["Ru", "2d", 0, 0.5, 0.5], ["O", "4i", 0.2716, 0, 0.228], ["O", "8j", 0.0227, 0.2699, 0.2951]], "relaxed_in": "r²SCAN", "starting_structure": "a calculated one from the Materials Project"}, "ground_state": {"method": "r²SCAN", "program": "our DFT code", "energy_above_hull_meV_per_atom": 0, "magnetic_order_without_4f_moments": "antiferromagnetic"}, "notes_on_the_results": {"notes": ["The forces are those of the antiferromagnetic state that was calculated, at 0 K. Its spins then have less symmetry than the crystal, so the fit averages the force constants over their domains, and misses the harmonic forces by 0.7%. Heat that the spins carry is left out, and so is their scattering of phonons. That scattering would lower the lattice's part, above all where the spins are disordered. In our test at 300 K, MnF₂, MnO and MnTe, and NiO and Fe₂O₃ with a U, came out at 0.7 to 1.4 times their measured conductivities, but Cr₂O₃ at 3.4 times.", "The conductivity would be 25% higher without four-phonon scattering, and 2% lower in the relaxation-time approximation.", "Our own correction for the longest sound waves, which phono3py's mesh samples poorly, gives 6% of the conductivity.", "The grains' walls are taken to scatter every phonon. The conductivity in grains includes 0.37 W/(m K) of tunnelling, which was calculated again with the walls' scattering added to the modes' widths. The values by axis within one grain include tunnelling.", "Tunnelling isn't calculated again for the mean values without four-phonon scattering and with one isotope of each element, but is held at 0.37 W/(m K).", "By the fitted force constants, the lowest optical mode at Γ is 48 cm⁻¹, with 100% of its kinetic energy on O (93% on O2); and the lowest mode of the waves that double the cell, at the zone-boundary point q = (1, 0, 0), is 51 cm⁻¹, moving the atoms mostly along b, with 64% of its kinetic energy on Ba and 36% on O (36% on O2). A mode can be low because its atoms are heavy, so these shares needn't show which atom is held most loosely.", "A separate calculation of its harmonic spectrum, by frozen waves, found no imaginary mode at its own wavevectors.", "The remaining notes are on the crystal's structure and ground state.", "Without a U, the gap in r²SCAN of a compound with moments on an open d shell can be several times too narrow.", "The ground state leaves out spin–orbit coupling, which is strong on Ru, and can change or remove the moments, and with them the order and any gap."]}, "run_times": {"this_property": ["Drawing of randomly displaced supercells: 3 s on 4 vCPUs (AMD EPYC).", "Our DFT code, r²SCAN single point, 74 runs (spin-polarised): from 19 s (80 atoms, 4 k-points) to 79 s (100 atoms, 12 k-points) on 16 vCPUs (AMD EPYC), summing to 45 min.", "Our DFT code, PBEsol+U single point (20 atoms, 36 k-points, spin-polarised): 35 s on 4 vCPUs (AMD EPYC).", "Our DFT code, PBEsol+U single point (20 atoms, 140 k-points, spin-polarised): 41 s on 16 vCPUs (AMD EPYC).", "Our DFT code, PBEsol+U relaxation (20 atoms, 36 k-points, spin-polarised, 10 steps): 72 s on 16 vCPUs (AMD EPYC).", "Our DFT code, PBEsol+U single point with band energies, 2 runs (20 atoms, 140 k-points, spin-polarised): 24 s (bands at 30 k-points) and 51 s (bands at 131 k-points) on 16 vCPUs (AMD EPYC).", "Our DFT code, PBEsol+U DFPT permittivity and Born charges with their ground state (20 atoms, 72 k-points, 480-point k-mesh for the field's response in a reduced basis, spin-polarised): 8.4 min on 32 vCPUs (Intel Xeon).", "phono3py and FourPhonon, phonon Boltzmann transport with three-phonon scattering and randomly sampled four-phonon processes, after a fit of force constants to given forces (10 atoms, 990 three-phonon q-points): 7.0 min on 16 vCPUs (AMD EPYC).", "Together these used 19 vCPU-hours."]}}